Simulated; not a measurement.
{"material": "amorphous Ta₆₆Nb₁₈Zr₁₁La₅ oxide", "family": "optical oxide films and glasses", "design": {"base": "Ta", "second": "Zr", "second_percent": 11, "third": "La", "third_percent": 5, "fourth": "Nb", "fourth_percent": 18}, "nominal_atomic_percent": {"La": 1.47, "Nb": 5.3, "O": 70.54, "Ta": 19.44, "Zr": 3.24}, "method": "One cell of this glass, which learned potentials quenched from the melt and DFT then relaxed. One cell's values scatter about the glass's. Springs kept the hot anions from pairing. So fast a quench leaves more disorder than a real glass has, and the composition may really crystallise or unmix. VASP then calculated the cells in r²SCAN+rVV10 at one k-point, without spin. A cell counts as relaxed if no force is over 0.15 eV/Å. A learned potential proposes how the ions follow a strain or a field, and directions in which it slides are pinned. That can leave one cell's modulus a fifth too high. The moduli are Voigt's averages, an upper bound. Neighbours are counted within 1.32 times the cation's usual distance to its three nearest anions, and their means are over the cations. The mean bond length averages each kind of bond's median. The formation energy is from the elements' crystals and molecules, whose runs had their own cutoff and k-meshes, with no correction. The electrons' responses are plain r²SCAN's. The spectrum is of independent electrons on a finer mesh, with the empty bands raised by HSE06's shift. Tauc's line is fitted where α is 30,000 to 200,000 per cm, and no gap is given where it ends well below the cells' lowest transitions. The index is at 633 nm, from ε∞ in a finite field, with that spectrum's dispersion.", "check_against_measurements": {"summary": "Against measurements on dense films and bulk glasses of oxides and oxynitrides, this method's mean error, and its root-mean-square error in a change, were: density 1% low and 5% (45 cases); Young's modulus 18% low and 21% (29 cases); index 1% high and 3% (34 cases); dielectric constant κ 3% low and 37% (76 cases); Tauc gap 13% low and 23% (31 cases, and 1 with no value). Over amorphous materials of all sorts, they were 1% high and 2% for 50 bond lengths, and 1% high and 13% for 53 coordination numbers. No formation energy or thermal conductivity was compared.", "properties": {"density": {"bar": "met", "least_change_taken_as_resolved": "12%"}, "Young's modulus": {"bar": "missed, with an error in a change of 21% (23% among films), against a bar of 11% and 64% for predicting no change", "least_change_taken_as_resolved": "26%"}, "refractive index": {"bar": "missed, with an error in a change of 4.1% among films, against a bar of 3.5% and 19% for predicting no change", "least_change_taken_as_resolved": "7%"}, "dielectric constant κ": {"bar": "missed, with an error in a change of 37% (45% among films), against a bar of 15% and 90% for predicting no change", "least_change_taken_as_resolved": "57%"}, "Tauc gap": {"bar": "missed, with an error in a change of 23%, against a bar of 9% and 39% for predicting no change", "least_change_taken_as_resolved": "26%"}, "mean bond length": {"bar": "missed, with an error in a change of 2.7% among films, against a bar of 2% and 22% for predicting no change", "least_change_taken_as_resolved": "4%"}, "mean coordination number": {"bar": "missed, with an error in a change of 13% (15% among films), against a bar of 10% and 69% for predicting no change", "least_change_taken_as_resolved": "17%"}}}, "atoms_in_the_cell": {"La": 1, "Nb": 5, "O": 70, "Ta": 20, "Zr": 3}, "density_g_per_cm3": 6.722, "youngs_modulus_gpa": 73.018, "mean_coordination": 5.759, "mean_bond_length_angstrom": 2.003, "formation_energy_ev_per_atom": -3.059, "bulk_modulus_gpa": 53.135, "shear_modulus_gpa": 28.726, "failures": [], "structure_from_the_learned_potential": {"cubic_cell_side_angstrom": 11.206, "positions_angstrom": {"La": [[8.154, 1.883, 0.527]], "Nb": [[6.769, 2.191, 8.175], [3.671, 0.125, 8.928], [5.756, 4.101, 1.563], [8.486, 6.83, 8.487], [3.711, 2.679, 5.771]], "O": [[8.806, 10.538, 5.61], [3.678, 10.497, 10.586], [9.817, 6.543, 6.961], [9.596, 2.909, 1.987], [1.215, 4.521, 2.308], [7.384, 8.398, 8.242], [8.985, 10.603, 10.907], [1.064, 8.558, 9.109], [9.837, 5.62, 1.705], [5.08, 4.718, 11.036], [4.079, 4.763, 2.313], [7.607, 4.33, 0.66], [2.991, 9.629, 1.721], [5.737, 6.462, 9.182], [7.987, 1.916, 9.463], [0.084, 0.2, 5.815], [7.514, 6.392, 4.135], [0.743, 9.273, 4.153], [9.965, 7.99, 8.892], [10.903, 8.915, 6.625], [10.139, 5.007, 4.417], [3.901, 5.39, 5.931], [9.895, 11.048, 8.24], [2.396, 5.328, 0.023], [1.316, 3.247, 8.793], [9.717, 10.166, 3.14], [0.447, 5.459, 8.409], [3.874, 7.983, 9.93], [3.808, 3.48, 7.576], [7.338, 6.132, 6.921], [2.149, 8.573, 6.669], [2.184, 11.023, 7.872], [5.053, 7.383, 4.432], [3.348, 2.742, 3.853], [5.259, 1.21, 8.565], [1.713, 6.305, 6.564], [6.468, 6.245, 1.84], [3.929, 7.103, 0.966], [6.281, 0.915, 4.264], [7.169, 9.265, 4.063], [5.978, 9.156, 10.532], [1.402, 7.407, 1.853], [10.767, 9.109, 0.578], [0.592, 0.336, 10.229], [8.196, 4.042, 5.655], [6.737, 3.648, 3.283], [3.382, 5.603, 8.638], [10.227, 2.593, 7.419], [8.739, 1.548, 4.301], [3.282, 9.175, 4.645], [10.665, 2.966, 10.449], [5.628, 3.01, 5.892], [1.658, 1.985, 1.136], [2.681, 6.867, 3.802], [7.806, 1.538, 6.685], [5.539, 8.914, 1.935], [8.232, 8.057, 1.682], [3.465, 0.9, 5.984], [3.017, 1.741, 9.884], [0.325, 2.603, 3.753], [9.025, 4.908, 8.922], [5.833, 2.38, 1.095], [4.749, 9.955, 8.055], [9.579, 7.65, 4.643], [4.743, 7.499, 7.074], [1.886, 3.454, 6.005], [7.785, 11.132, 1.956], [1.998, 0.27, 3.78], [6.423, 3.965, 8.357], [8.253, 6.797, 10.446]], "Ta": [[10.176, 9.31, 4.914], [3.406, 7.329, 5.697], [7.748, 11.092, 3.861], [10.527, 3.852, 8.794], [2.138, 4.559, 7.496], [9.743, 0.811, 6.741], [1.29, 1.992, 10.473], [8.723, 5.891, 5.433], [8.191, 6.113, 0.943], [5.578, 8.445, 8.798], [4.365, 8.986, 0.447], [1.86, 1.922, 3.055], [2.524, 5.815, 1.902], [0.511, 7.558, 7.665], [9.156, 9.648, 1.347], [6.361, 7.743, 3.253], [3.976, 6.051, 10.391], [2.165, 8.662, 3.082], [10.6, 4.166, 2.824], [7.219, 2.687, 4.778]], "Zr": [[10.688, 9.808, 9.841], [2.035, 10.546, 5.832], [5.335, 5.378, 7.418]]}}, "structure_relaxed_by_dft": {"cubic_cell_side_angstrom": 11.153, "positions_angstrom": {"La": [[8.124, 1.853, 0.477]], "Nb": [[6.728, 2.24, 8.141], [3.625, 0.179, 8.859], [5.739, 4.071, 1.557], [8.414, 6.841, 8.459], [3.74, 2.67, 5.752]], "O": [[8.723, 10.484, 5.614], [3.6, 10.459, 10.477], [9.777, 6.541, 6.953], [9.51, 2.859, 2.021], [1.224, 4.432, 2.294], [7.342, 8.413, 8.161], [8.936, 10.554, 10.847], [1.073, 8.469, 9.115], [9.82, 5.557, 1.71], [5.081, 4.692, 10.968], [4.055, 4.736, 2.286], [7.597, 4.288, 0.68], [2.946, 9.617, 1.666], [5.739, 6.473, 9.118], [8.057, 2.024, 9.346], [0.047, 0.148, 5.744], [7.534, 6.343, 4.048], [0.745, 9.213, 4.131], [9.899, 7.978, 8.881], [10.853, 8.89, 6.637], [10.14, 4.984, 4.424], [3.892, 5.304, 5.872], [9.852, 11.008, 8.205], [2.403, 5.247, 11.143], [1.273, 3.223, 8.744], [9.655, 10.153, 3.147], [0.42, 5.433, 8.388], [3.85, 7.961, 9.837], [3.769, 3.409, 7.573], [7.304, 6.125, 6.855], [2.127, 8.497, 6.63], [2.106, 10.989, 7.825], [5.024, 7.277, 4.389], [3.392, 2.717, 3.838], [5.322, 1.174, 8.636], [1.69, 6.234, 6.512], [6.413, 6.21, 1.794], [3.883, 7.07, 0.922], [6.229, 0.944, 4.279], [7.105, 9.215, 4.058], [5.926, 9.194, 10.437], [1.372, 7.358, 1.834], [10.74, 9.108, 0.613], [0.594, 0.355, 10.192], [8.2, 4.033, 5.658], [6.673, 3.652, 3.304], [3.374, 5.572, 8.559], [10.193, 2.599, 7.347], [8.714, 1.536, 4.309], [3.284, 9.093, 4.61], [10.621, 2.982, 10.452], [5.666, 3.041, 5.993], [1.684, 1.937, 1.151], [2.655, 6.801, 3.758], [7.76, 1.538, 6.655], [5.485, 8.849, 1.91], [8.197, 8.008, 1.714], [3.496, 0.893, 6.005], [3.013, 1.782, 9.812], [0.333, 2.547, 3.778], [8.932, 4.9, 8.846], [5.813, 2.345, 1.08], [4.677, 9.952, 7.929], [9.546, 7.638, 4.65], [4.711, 7.459, 7.015], [1.895, 3.399, 5.956], [7.73, 11.088, 1.951], [2.036, 0.25, 3.793], [6.332, 3.993, 8.434], [8.213, 6.772, 10.41]], "Ta": [[10.144, 9.31, 4.927], [3.366, 7.241, 5.642], [7.682, 11.036, 3.867], [10.428, 3.836, 8.767], [2.114, 4.497, 7.466], [9.678, 0.827, 6.703], [1.285, 2.015, 10.446], [8.721, 5.895, 5.399], [8.176, 6.081, 0.963], [5.519, 8.465, 8.697], [4.326, 8.963, 0.406], [1.884, 1.905, 3.058], [2.494, 5.764, 1.863], [0.511, 7.498, 7.647], [9.104, 9.615, 1.359], [6.332, 7.683, 3.221], [3.981, 6.02, 10.313], [2.162, 8.629, 3.041], [10.559, 4.096, 2.839], [7.213, 2.69, 4.79]], "Zr": [[10.662, 9.778, 9.804], [2.03, 10.48, 5.814], [5.335, 5.349, 7.355]]}}, "run_times": ["melt and quench on the learned potential PET-MAD-S 1.6 (with VASP's single points, to correct its pressure), 6 runs (98 to 102 atoms): 4,207 to 4,704 s each on 4 vCPUs (Intel Xeon).", "r²SCAN+rVV10 relaxation in VASP, 6 runs (98 to 102 atoms): 489 to 4,031 s each on 16 vCPUs (AMD EPYC, Intel Xeon).", "r²SCAN response to a field in VASP, 4 runs (98 to 102 atoms): 2,615 to 5,898 s each on 16 vCPUs (AMD EPYC, Intel Xeon).", "r²SCAN response to a field in VASP (again, by damped steps, as the Born charges had missed their sum rule) (98 atoms): 4,809 s on 16 vCPUs (AMD EPYC).", "r²SCAN+rVV10 force constants in VASP, 4 runs (98 to 102 atoms): 581 to 714 s each on 16 vCPUs (AMD EPYC, Intel Xeon).", "r²SCAN+rVV10 elastic constants in VASP, 6 runs (98 to 102 atoms): 1,076 to 1,743 s each on 16 vCPUs (AMD EPYC).", "HSE06 levels in VASP, 4 runs (98 to 102 atoms): 313 to 521 s each on 16 vCPUs (AMD EPYC, Intel Xeon).", "r²SCAN optical spectrum in VASP, 4 runs (98 to 102 atoms): 693 to 1,307 s each on 16 vCPUs (AMD EPYC)."]}